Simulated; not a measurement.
{"formula": "Mg3(BO3)2", "space_group": "Pnnm", "property": "relaxed structure and ground state", "method": {"name": "BLYP", "program": "dft", "in_general": "The crystal is relaxed with density functional theory in a plane-wave PAW code, using BLYP, a GGA functional, with spin. DFT starts from a learned potential's guess (PET-MAD or PET-OMat) where that lies near the starting structure, and from the starting structure too where the guess goes far. A few collinear magnetic orders are tried wherever a moment survives, and the relaxation keeps the starting symmetry unless such an order lowers it. All this is at 0 K, for perfectly ordered crystals, without zero-point energy, spin–orbit coupling, a Hubbard U or long-range dispersion forces."}, "structure": {"cell": {"a": 4.565, "b": 5.51, "c": 8.547}, "sites": [["Mg", "2a", 0, 0, 0], ["Mg", "4f", 0, 0.5, 0.1874], ["B", "4g", 0.4556, 0.254, 0], ["O", "4g", 0.251, 0.682, 0], ["O", "8h", 0.2001, 0.7046, 0.362]], "relaxed_in": "BLYP", "starting_structure": "a measured one from the Crystallography Open Database", "before_relaxation": {"space_group": "Pnnm", "cell": {"a": 4.497, "b": 5.398, "c": 8.416}, "sites": [["Mg", "2a", 0, 0, 0], ["Mg", "4f", 0, 0.5, 0.1872], ["B", "4g", 0.4547, 0.2546, 0], ["O", "4g", 0.2502, 0.6778, 0], ["O", "8h", 0.2029, 0.7045, 0.3613]]}}, "values": {"volume_Å3_per_atom": 9.77, "density_g_per_cm3": 2.94, "formation_energy_eV_per_atom": -2.81, "band_gap_eV": 5.2, "least_direct_gap_eV": 5.49, "magnetic_order": "none"}, "measured": ["Measured at an unlisted temperature: a = 4.497 Å, b = 5.398 Å and c = 8.416 Å (Zeitschrift für Kristallographie 166, 129, 1984; COD 9011448). The relaxed volume is 5.2% larger. In the measured cell, the relaxed fractional coordinates put every atom within 0.03 Å of its measured place."], "notes_on_the_results": {"notes": ["Relaxed Mg₃(BO₃)₂: space group Pnnm, 22 atoms in the primitive cell, 9.77 Å³ per atom, 2.94 g/cm³", "Neighbours: Mg1 has 6 O (2 at 2.09 and 4 at 2.13 Å) [MgO₆ octahedron, angles 67 to 113°]. Mg2 has 6 O (2 at 2.08, 2 at 2.17 and 2 at 2.21 Å) [MgO₆ octahedron, angles 81 to 106°]. B has 3 O (1 at 1.38 and 2 at 1.40 Å). O1 has 1 B at 1.38 Å and 3 Mg (1 at 2.09 and 2 at 2.21 Å). O2 has 1 B at 1.40 Å and 3 Mg (1 at 2.08, 1 at 2.13 and 1 at 2.17 Å). The shortest Mg–Mg distance is 3.19 Å.", "Formation energy: −2.810 eV per atom, from hcp Mg (space group P6_3/mmc), α-rhombohedral B (space group R-3m) and O₂ molecules.", "Magnetism: no moments survive from a start with parallel spins.", "Band gap (BLYP): 5.20 eV, indirect, from a point near k = (0.44, 0, 0) to Γ. The least direct gap is 5.49 eV, at Γ. Here k is in the reciprocal axes of the conventional cell."]}, "run_times": {"this_calculation": ["The learned potential PET-MAD, first guess at the structure, which DFT may not use (22 atoms): 10 s on 4 vCPUs (Intel Xeon).", "BLYP single point, 2 runs (22 atoms): 10 s (48 k-points, spin-polarised) and 11 s (180 k-points) on 4 vCPUs (AMD EPYC).", "BLYP relaxation (22 atoms, 48 k-points, 6 steps): 13 s on 4 vCPUs (AMD EPYC).", "BLYP single point with band energies, 2 runs (22 atoms, 48 k-points): 6 s (bands at 15 k-points) and 9 s (bands at 70 k-points) on 4 vCPUs (AMD EPYC).", "Together these used 3.9 vCPU-minutes."]}}